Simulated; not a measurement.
{"formula": "VF5", "space_group": "Pnma", "property": "electric field gradients and quadrupole couplings", "method": {"name": "r²SCAN+rVV10", "program": "dft", "known_error": "In our tests on 74 crystals, 83 quadrupole couplings of various elements lay typically 10% from the measured ones, and within 25% four times in five, though small ones can be far off."}, "notes": ["The gradients are for atoms at rest. Vzz is the tensor's principal value of largest size. A coupling is the size of eQVzz/h, for the isotope's tabulated quadrupole moment Q (Stone, IAEA, INDC(NDS)-0833, 2021). A site's number counts its element's sites in the structure's order.", "The remaining notes are on the crystal's structure and ground state.", "The gap of a halide in r²SCAN+rVV10 is typically 25 to 35% too narrow, by our tests."], "values": {"sites": {"V1": {"Vzz_1e21_V_per_m2": -7.03, "asymmetry": 0.17, "Vzz_axis": "towards a neighbouring F", "isotope": "51V", "quadrupole_coupling_size_MHz": 8.84, "highest_NQR_line_MHz": 1.89}, "V2": {"Vzz_1e21_V_per_m2": -6.95, "asymmetry": 0.19, "Vzz_axis": "towards a neighbouring F", "isotope": "51V", "quadrupole_coupling_size_MHz": 8.74, "highest_NQR_line_MHz": 1.87}, "F1": {"Vzz_1e21_V_per_m2": 7.45, "asymmetry": 0.16}, "F2": {"Vzz_1e21_V_per_m2": 7.84, "asymmetry": 0.17}, "F3": {"Vzz_1e21_V_per_m2": 7.81, "asymmetry": 0.2}, "F4": {"Vzz_1e21_V_per_m2": 7.62, "asymmetry": 0.18}, "F5": {"Vzz_1e21_V_per_m2": 6.54, "asymmetry": 0.25}, "F6": {"Vzz_1e21_V_per_m2": 6.53, "asymmetry": 0.21}, "F7": {"Vzz_1e21_V_per_m2": 12.2, "asymmetry": 0.17}}}, "structure": {"cell": {"a": 7.327, "b": 5.378, "c": 15.786}, "sites": [["V", "4c", 0.045, 0.25, 0.1419], ["V", "4c", 0.1016, 0.25, 0.6206], ["F", "4c", 0.0152, 0.25, 0.7223], ["F", "4c", 0.0244, 0.25, 0.2509], ["F", "4c", 0.1507, 0.25, 0.0439], ["F", "4c", 0.2578, 0.25, 0.538], ["F", "8d", 0.0307, 0.5141, 0.4167], ["F", "8d", 0.1035, 0.5144, 0.8777], ["F", "8d", 0.233, 0.5007, 0.1686]], "relaxed_in": "r²SCAN+rVV10", "starting_structure": "a measured one from the Crystallography Open Database"}, "ground_state": {"method": "r²SCAN+rVV10", "program": "dft", "energy_above_hull_meV_per_atom": 0, "magnetic_order": "none"}, "notes_on_the_results": {"notes": ["By Löwdin's projections, V1's d orbitals hold 2.91 electrons, and dxy + dx²−y² − (dxz + dyz)/2 − dz² is −0.09, with z along the axis of Vzz; V2's d orbitals hold 2.91 electrons, and dxy + dx²−y² − (dxz + dyz)/2 − dz² is −0.09, with z along the axis of Vzz. These counts move charge from anions to cations, so they compare only between sites with like neighbours, and to about 0.03 electron. A positive imbalance makes Vzz more positive, but uneven p orbitals, which aren't counted, often outweigh it.", "The remaining notes are on the crystal's structure and ground state.", "Its volume ends 9% smaller than in the measured structure from which it began. The calculation leaves out thermal and zero-point expansion."]}, "run_times": {"this_property": ["r²SCAN+rVV10 single point with electric field gradients (48 atoms, 64 k-points): 26 s on 16 vCPUs (AMD EPYC).", "r²SCAN+rVV10 single point (48 atoms, 64 k-points): 41 s on 16 vCPUs (AMD EPYC).", "Together these used 18 vCPU-minutes."]}}